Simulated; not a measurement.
{"property": "how strain changes a hop's barrier", "host": "fcc Pt", "formula": "Pt", "defect": "Au on a site of Pt paired with a vacancy of Pt", "symbol": "Au_Pt–v_Pt", "method": "Plane-wave PAW DFT, in a supercell of 108 sites with 4×4×4 k-points, Methfessel–Paxton smearing of 0.2 eV and the defect's own symmetry, at 0 K and without vibrations, dispersion or spin–orbit coupling. The starts are the lowest form and the highest saddle of the lowest path for long-range travel that a search with elastic bands had found in r²SCAN, without strain and with an older build. That path keeps the vacancy within 4.0 Å of the guest. PBEsol relaxed the atoms to 0.005 eV/Å without strain, and to 0.01 at each strain of the series. The saddle, to twice those forces, came from a minimum-mode search on 2×2×2 k-points that tested its curvature and order once but not its ends, and was mostly followed by relaxations across that mode and our own Newton steps along it. r²SCAN and RPBE each moved the atoms again, without strain. Each method has its own lattice and elastic constants, and its cutoff's middle is 390 eV in PBEsol, 570 eV in r²SCAN and 390 eV in RPBE. Each relaxed cell was searched for lower electronic states of that symmetry. A strained one starts from the unstrained structure and magnetic order, so another form may come lower under strain. Dipoles come from the stress less the perfect supercell's, averaged over the defect's own symmetry.", "known_error": "This kind missed its check against measurements. The main methods missed five measured migration volumes, all small and four of them in metals, by 93% of their mean size on average, and one in its sign. PBEsol came within 15% on average of ten activation volumes of diffusion in Cu, Ag, Au and Al, but those are mostly the vacancy's formation. Five interstitials' anisotropies at rest in bcc metals came within 4% on average, though four were measured only as one range. No compound or saddle's anisotropy was checked. The k-mesh suits the barrier and the migration volume, in which its error mostly cancels, but is coarse for each state's own relaxation volume and dipole. ", "definitions": "Strain and stress are positive in tension. The conventional cell's a lies along x and its b in the plane of x and y, and tensors are listed as xx, yy, zz, yz, xz and xy. The elastic dipole is minus the formation energy's slope in the strain, with the atoms' chemical potentials fixed. The relaxation volume is that energy's slope in the pressure, where 1 Å³ is 6.24 meV/GPa. It's the crystal's change of volume at a fixed number of sites. An atom's listed neighbours are only its nearest, and may leave out bonds that are over about a tenth longer. So these volumes and the series leave out the new site that a vacancy's atom may take elsewhere, which its formation volume and enthalpy would include. The barrier is the saddle's energy over the lowest form's, which needn't lie beside it, and leaves out the defect's formation. The migration dipole is the saddle's less the mean over the lowest form's orientations, and a positive migration volume means that pressure raises the barrier. Under biaxial strain the crystal is a film on the named plane with a free face, and under uniaxial stress a bar along the named direction with free sides, both by linear elasticity. Slopes are for the printed orientation under each equivalent plane or direction. The series takes at each sign the one that lowers the energy most, as if the defect could turn, and does so for the form and the saddle separately, so it gives the easiest copy of this hop, which needn't be enough for long-range travel. The barrier's slopes hold only while a strain splits the lowest form's orientations by less than kT.", "notes": ["Another form lay within 0.15 eV of the lowest, and could fall below it under strain.", "r²SCAN has no value for the lowest form, since the perfect supercell fell into another electronic state.", "r²SCAN has no value for the saddle, since the perfect supercell fell into another electronic state."], "host_crystal": {"space_group": "Fm-3m", "a_b_c_Å": {"PBEsol": [3.918, 3.918, 3.918], "r²SCAN": [3.94, 3.94, 3.94], "RPBE": [3.992, 3.992, 3.992]}, "volume_per_atom_Å3": {"PBEsol": 15.03, "r²SCAN": 15.29, "RPBE": 15.91}, "bulk_modulus_GPa": {"PBEsol": 288, "r²SCAN": 272, "RPBE": 231}, "elastic_constants_in_PBEsol_GPa": {"C11": 359, "C12": 253, "C44": 76}}, "lowest_form": {"structure_in_PBEsol": {"point_group_within_0.04_Å": "mm2", "in_words": "One Au has 11 Pt at 2.72 to 2.88 Å, and lies on a site of Pt, which in the perfect crystal has 12 neighbours at a mean 2.77 Å. A site of Pt, which in the perfect crystal has 12 neighbours at a mean 2.77 Å, is empty, with 1 Au at 2.65 Å and 11 Pt at 2.69 to 2.74 Å from its middle.", "nearest_atoms_Å": ["Au -0.94 -0.94 0.00", "Pt -0.97 2.83 0.00", "Pt 2.83 -0.97 0.00", "Pt 2.84 2.84 0.00", "Pt 0.93 2.84 1.92", "Pt 2.84 0.93 1.92", "Pt 0.93 2.84 -1.92", "Pt 2.84 0.93 -1.92", "Pt 0.95 -0.98 1.96", "Pt -0.98 0.95 1.96", "Pt 0.95 -0.98 -1.96", "Pt -0.98 0.95 -1.96", "Pt -2.98 0.95 0.00", "Pt 0.95 -2.98 0.00", "Pt -2.97 -1.00 1.96", "Pt -1.00 -2.97 1.96", "Pt -2.97 -1.00 -1.96", "Pt -1.00 -2.97 -1.96", "Pt -2.97 -2.97 0.00"]}, "Bader_charges_and_volumes_in_PBEsol": "Au +0.03 e and 16.1 Å³", "elastic_dipole_eV": {"PBEsol": [-8.7, -8.7, -8.2, 0.0, 0.0, -0.3], "RPBE": [-6.6, -6.6, -6.1, 0.0, 0.0, -0.3]}, "relaxation_volume_Å3": {"PBEsol": -4.7, "RPBE": -4.5}}, "saddle": {"structure_in_PBEsol": {"point_group_within_0.04_Å": "m", "in_words": "One Au has 12 Pt at 2.72 to 2.91 Å, and lies 0.18 Å from a site of Pt, which in the perfect crystal has 12 neighbours at a mean 2.77 Å. One Pt lies between the sites, with 4 Pt at 2.54 to 2.55 Å. A site of Pt, which in the perfect crystal has 12 neighbours at a mean 2.77 Å, is empty, with 1 Au at 2.60 Å and 10 Pt at 2.60 to 2.90 Å from its middle. A site of Pt, which in the perfect crystal has 12 neighbours at a mean 2.77 Å, is empty, with 7 Pt at 2.59 to 2.73 Å and 4 Pt at 2.89 to 2.90 Å from its middle.", "nearest_atoms_Å": ["Au -0.66 -2.09 0.00", "Pt 0.26 0.66 0.00", "Pt 1.18 1.71 2.12", "Pt 1.18 1.71 -2.12", "Pt -0.78 -0.27 2.14", "Pt -0.78 -0.27 -2.14", "Pt -2.59 -0.16 0.00", "Pt 2.99 1.60 0.00", "Pt 1.09 3.53 0.00", "Pt 3.04 -2.14 0.00", "Pt -2.65 3.57 0.00", "Pt -2.67 1.69 1.95", "Pt -2.67 1.69 -1.95", "Pt 1.19 -2.18 1.99", "Pt -0.77 3.60 1.95", "Pt 1.19 -2.18 -1.99", "Pt 3.07 -0.26 1.95", "Pt -0.77 3.60 -1.95", "Pt 3.07 -0.26 -1.95", "Pt 1.17 -4.17 0.00"]}, "Bader_charges_and_volumes_in_PBEsol": "Au +0.03 e and 15.6 Å³; Pt +0.04 e and 17.7 Å³", "elastic_dipole_eV": {"PBEsol": [-8.2, -6.6, 2.5, 0.0, 0.0, -1.5], "RPBE": [-5.8, -4.4, 2.8, 0.0, 0.0, -1.5]}, "relaxation_volume_Å3": {"PBEsol": -2.3, "RPBE": -1.7}}, "hop": {"largest_moves_between_its_ends": "Pt by (1.9, -1.8, 0.0) Å", "barrier_eV": {"PBEsol": 1.36, "RPBE": 1.12}, "migration_dipole_eV": {"PBEsol": [0.3, 1.9, 11.1, 0.0, 0.0, -1.5], "RPBE": [0.7, 2.1, 9.2, 0.0, 0.0, -1.5]}, "migration_volume_Å3": {"PBEsol": 2.5, "RPBE": 2.8}, "slopes_of_the_barrier": {"meV_per_%_of_biaxial_strain": {"(1 1 1), (1 1 -1)": {"PBEsol": -57, "RPBE": -52}, "(1 -1 -1), (1 -1 1)": {"PBEsol": -12, "RPBE": -8}}, "meV_per_%_of_strain_under_uniaxial_stress": {"[1 0 0]": {"PBEsol": 50, "RPBE": 40}, "[0 1 0]": {"PBEsol": 28, "RPBE": 20}, "[0 0 1]": {"PBEsol": -101, "RPBE": -81}}}, "classical_rates_with_an_assumed_prefactor_of_1e13_per_s": {"at_400_°C": {"log10_of_hops_per_s": {"PBEsol": 2.8, "RPBE": 4.6}, "factor_at_1_GPa_of_pressure": {"PBEsol": 0.77, "RPBE": 0.74}, "range_of_the_methods_in_decades": 1.8}}}, "agreement_of_the_methods": "Each of the defect's volumes and slopes has 2 methods. Of the 8 that aren't close to zero, they agree on every sign, and their range is a median 20% of the largest size.", "series_in_PBEsol": {"hydrostatic_pressure": {"volume_change_%": [-1.5, 0.0, 1.5], "pressure_GPa": [4.5, 0.0, -4.13], "lowest_form": {"mean_distance_from_Au_to_its_11_nearest_Pt_Å": [2.767, 2.783, 2.799], "mean_distance_from_an_empty_site_of_Pt_to_its_neighbours_Å": [2.693, 2.709, 2.726]}, "saddle": {"mean_distance_from_Au_to_its_12_nearest_Pt_Å": [2.797, 2.812, 2.828], "mean_distance_from_an_empty_site_of_Pt_to_its_neighbours_less_any_that_has_left_its_site_Å": [2.745, 2.761, 2.776]}, "barrier_eV": [1.425, 1.357, 1.291]}, "biaxial_strain_on_(1 1 1)_unless_another_is_named": {"strain_%": [-2.0, -1.0, 0.0, 1.0, 2.0], "stress_GPa": [-8.05, -3.65, 0.0, 3.17, 6.1], "volume_change_per_unit_strain": 0.78, "lowest_form": {"plane": ["(1 -1 -1)", "(1 -1 -1)", null, "(1 1 1)", "(1 1 1)"], "mean_distance_from_Au_to_its_11_nearest_Pt_Å": [2.769, 2.776, 2.783, 2.793, 2.803], "mean_distance_from_an_empty_site_of_Pt_to_its_neighbours_Å": [2.693, 2.701, 2.709, 2.718, 2.727]}, "saddle": {"plane": ["(1 -1 -1)", "(1 -1 -1)", null, "(1 1 1)", "(1 1 1)"], "mean_distance_from_Au_to_its_12_nearest_Pt_Å": [2.798, 2.805, 2.812, 2.821, 2.83], "mean_distance_from_an_empty_site_of_Pt_to_its_neighbours_less_any_that_has_left_its_site_Å": [2.744, 2.752, 2.761, 2.768, 2.774]}, "barrier_eV": [1.331, 1.362, 1.357, 1.304, 1.246]}, "uniaxial_stress_along_[1 0 0]_unless_another_is_named": {"strain_%": [-1.0, 0.0, 1.0], "stress_GPa": [-1.44, 0.0, 1.56], "volume_change_per_unit_strain": 0.17, "lowest_form": {"direction": ["[1 0 0]", null, "[0 0 1]"], "mean_distance_from_Au_to_its_11_nearest_Pt_Å": [2.782, 2.783, 2.787], "mean_distance_from_an_empty_site_of_Pt_to_its_neighbours_Å": [2.707, 2.709, 2.711]}, "saddle": {"direction": ["[1 0 0]", null, "[0 0 1]"], "mean_distance_from_Au_to_its_12_nearest_Pt_Å": [2.813, 2.812, 2.814], "mean_distance_from_an_empty_site_of_Pt_to_its_neighbours_less_any_that_has_left_its_site_Å": [2.759, 2.761, 2.763]}, "barrier_eV": [1.305, 1.357, 1.257]}}, "run_times": ["PBEsol relaxation and search for lower states of the perfect supercell, in the DFT code (108 atoms): 98 s on 32 vCPUs (AMD EPYC).", "PBEsol relaxation and search for lower states, in the DFT code (107 atoms): 329 s on 32 vCPUs (Intel Xeon).", "PBEsol relaxations and searches for lower states under strain of the perfect supercell, in the DFT code, 5 runs (108 atoms): 255 to 573 s each on 32 vCPUs (AMD EPYC).", "PBEsol relaxations and searches for lower states under strain, in the DFT code, 3 runs (107 atoms): 532 to 1,628 s each on 32 vCPUs (AMD EPYC).", "PBEsol saddle search, in the DFT code (107 atoms): 435 s on 32 vCPUs (AMD EPYC).", "PBEsol saddle search and search for lower states, in the DFT code (107 atoms): 1,452 s on 32 vCPUs (Intel Xeon).", "PBEsol saddle searches and searches for lower states under strain, in the DFT code, 3 runs (107 atoms): 865 to 3,179 s each on 32 vCPUs (AMD EPYC, Intel Xeon).", "PBEsol saddle searches and searches for lower states under strain, in the DFT code, in which at least one calculation stopped for want of memory (107 atoms): 2,940 s on 32 vCPUs (Intel Xeon).", "r²SCAN relaxation and search for lower states of the perfect supercell, in the DFT code (108 atoms): 297 s on 32 vCPUs (AMD EPYC).", "r²SCAN relaxation and search for lower states, in the DFT code (107 atoms): 2,897 s on 32 vCPUs (AMD EPYC 9755).", "r²SCAN saddle search and search for lower states, in the DFT code (107 atoms): 3,955 s on 32 vCPUs (AMD EPYC 9755).", "RPBE relaxation and search for lower states of the perfect supercell, in the DFT code (108 atoms): 120 s on 32 vCPUs (AMD EPYC).", "RPBE relaxation and search for lower states, in the DFT code (107 atoms): 1,075 s on 32 vCPUs (Intel Xeon).", "RPBE saddle search and search for lower states, in the DFT code (107 atoms): 636 s on 32 vCPUs (AMD EPYC 9755)."]}